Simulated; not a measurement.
{"property": "how strain changes a hop's barrier", "host": "β-Si3N4", "formula": "Si3N4", "defect": "an interstitial Al", "symbol": "Al_i", "method": "Plane-wave PAW DFT in our DFT code, in a supercell of 168 sites with one k-point away from Γ, Gaussian smearing of 0.01 eV and no symmetry, at 0 K and without vibrations, dispersion or spin–orbit coupling. The starts are the lowest form and the highest saddle of the lowest path for long-range travel that a search with elastic bands had found in r²SCAN, without strain and with an older build. r²SCAN relaxed the atoms to 0.005 eV/Å without strain, and to 0.01 at each strain of the series. The saddle, to twice those forces, came from a minimum-mode search that tested its curvature and order once but not its ends, and was mostly followed by relaxations across that mode and our own Newton steps along it. HSE06 and PBEsol each moved the atoms again, without strain. Each method has its own lattice and elastic constants, and its cutoff's middle is 570 eV in r²SCAN, 510 eV in HSE06 and 510 eV in PBEsol. Each relaxed cell was searched for lower electronic states. A strained one starts from the unstrained structure and magnetic order, so another form may come lower under strain. Dipoles come from the stress less the perfect supercell's, averaged over the defect's own symmetry. Charged formation energies have Kumagai and Oba's correction, with r²SCAN's static permittivity and its slope in the strain. Their dipoles take the band edge's own slope, in place of the program's estimated offset. A barrier is a plain difference of energies.", "known_error": "This kind missed its check against measurements. The main methods missed five measured migration volumes, all small, by 93% of their mean size on average. Only one was in a host with a gap, germanium, where r²SCAN has the right sign but over twice the size. No saddle's anisotropy was checked. A migration volume can depend on the supercell's size, mostly in oxides and Ge. In r²SCAN a larger supercell changed 13 of 77 migration volumes by over 10% and 0.5 Å³, with a median of 19% among those. Ten of them were among the 32 in oxides, and two among the five in Ge.", "definitions": "Strain and stress are positive in tension. The conventional cell's a lies along x and its b in the plane of x and y, and tensors are listed as xx, yy, zz, yz, xz and xy. The elastic dipole is minus the formation energy's slope in the strain, with the atoms' chemical potentials fixed. The relaxation volume is that energy's slope in the pressure, where 1 Å³ is 6.24 meV/GPa. It's the crystal's change of volume at a fixed number of sites. An atom's listed neighbours are only its nearest, and may leave out bonds that are over about a tenth longer. A charged defect's values depend on where its electrons go, and have the Fermi level tied to the valence band's top unless they name the conduction band. Where a strain splits either edge, dipoles and slopes take its mean. The barrier is the saddle's energy over the lowest form's, which needn't lie beside it, and leaves out the defect's formation. The migration dipole is the saddle's less the mean over the lowest form's orientations, and a positive migration volume means that pressure raises the barrier. Under biaxial strain the crystal is a film on the named plane with a free face, and under uniaxial stress a bar along the named direction with free sides, both by linear elasticity.", "notes": ["This charge needn't be the stable one at a given Fermi level.", "Without strain, one such path runs only along one line, or any equivalent one, and the search found none as low that spreads further."], "host_crystal": {"space_group": "P6_3/m", "a_b_c_Å": {"r²SCAN": [7.605, 7.605, 2.906], "HSE06": [7.598, 7.598, 2.903], "PBEsol": [7.624, 7.624, 2.91]}, "volume_per_atom_Å3": {"r²SCAN": 10.4, "HSE06": 10.36, "PBEsol": 10.46}, "bulk_modulus_GPa": {"r²SCAN": 254, "HSE06": 257, "PBEsol": 241}, "elastic_constants_in_r²SCAN_GPa": {"C11": 436, "C12": 197, "C13": 113, "C33": 569, "C44": 109, "C66": 120}, "band_gap_eV": {"r²SCAN": 4.99, "HSE06": 5.78, "PBEsol": 4.18}, "gap_under_pressure_meV_per_GPa": {"r²SCAN": 14.4, "HSE06": 13.8, "PBEsol": 13.3}}, "lowest_form": {"charge": 3, "net_spin_μB": 0, "structure_in_r²SCAN": {"point_group_within_0.1_Å": "-3", "in_words": "One Al lies between the sites, with 6 N at 2.27 Å.", "nearest_atoms_Å": ["Al 0.00 0.00 0.00", "N -1.24 -1.76 0.72", "N 0.90 -1.95 -0.72", "N -2.14 0.20 -0.72", "N 2.14 -0.20 0.72", "N 1.24 1.76 -0.72", "N -0.90 1.95 0.72"]}, "Bader_charges_and_volumes_in_r²SCAN": "Al +2.42 e and 5.5 Å³; the perfect host's N -2.41 e and 15.9 Å³; the perfect host's Si +3.22 e and 3.1 Å³", "elastic_dipole_eV": {"r²SCAN": [1.2, 1.2, 3.7, 0.0, 0.0, 0.0], "HSE06": [0.7, 0.7, 3.2, 0.0, 0.0, 0.0], "PBEsol": [0.9, 0.9, 3.2, 0.0, 0.0, 0.0]}, "relaxation_volume_Å3": {"r²SCAN": 1.2, "HSE06": 0.9, "PBEsol": 1.1}, "relaxation_volume_with_the_Fermi_level_at_the_conduction_band_Å3": {"r²SCAN": 8.2, "HSE06": 7.5, "PBEsol": 7.4}}, "saddle": {"charge": 3, "net_spin_μB": 0, "structure_in_r²SCAN": {"point_group_within_0.1_Å": "-6", "in_words": "One Al lies between the sites, with 3 N at 2.08 to 2.09 Å. The host's other largest moves are N by 0.32 Å, N by 0.32 Å and N by 0.32 Å.", "nearest_atoms_Å": ["Al 0.00 0.00 0.00", "N 1.19 1.71 0.00", "N 0.88 -1.89 0.00", "N -2.08 0.18 0.00"]}, "Bader_charges_and_volumes_in_r²SCAN": "Al +2.41 e and 5.9 Å³", "elastic_dipole_eV": {"r²SCAN": [3.2, 3.2, 3.1, 0.0, 0.0, 0.0], "HSE06": [2.9, 2.9, 2.5, 0.0, 0.0, 0.0], "PBEsol": [2.7, 2.7, 2.5, 0.0, 0.0, 0.0]}, "relaxation_volume_Å3": {"r²SCAN": 2.0, "HSE06": 1.7, "PBEsol": 1.8}, "relaxation_volume_with_the_Fermi_level_at_the_conduction_band_Å3": {"r²SCAN": 8.9, "HSE06": 8.4, "PBEsol": 8.1}}, "hop": {"largest_moves_between_its_ends": "Al by (0.0, 0.0, -1.4) Å", "barrier_eV": {"r²SCAN": 0.24, "HSE06": 0.24, "PBEsol": 0.23}, "migration_dipole_eV": {"r²SCAN": [2.0, 2.0, -0.6, 0.0, 0.0, 0.0], "HSE06": [2.2, 2.2, -0.7, 0.0, 0.0, 0.0], "PBEsol": [1.8, 1.8, -0.6, 0.0, 0.0, 0.0]}, "migration_volume_Å3": {"r²SCAN": 0.8, "HSE06": 0.8, "PBEsol": 0.7}, "slopes_of_the_barrier": {"meV_per_%_of_biaxial_strain": {"(0 0 1)": {"r²SCAN": -43, "HSE06": -47, "PBEsol": -39}}, "meV_per_%_of_strain_under_uniaxial_stress": {"[1 0 0]": {"r²SCAN": -13, "HSE06": -13, "PBEsol": -11}}}, "classical_rates_with_an_assumed_prefactor_of_1e13_per_s": {"at_400_°C": {"log10_of_hops_per_s": {"r²SCAN": 11.2, "HSE06": 11.2, "PBEsol": 11.3}, "factor_at_1_GPa_of_pressure": {"r²SCAN": 0.92, "HSE06": 0.92, "PBEsol": 0.93}, "range_of_the_methods_in_decades": 0.1}, "at_1000_°C": "A method's barrier is under 3 kT, so such a rate doesn't apply."}}, "agreement_of_the_methods": "Each of the defect's volumes and slopes has 3 methods. Of the 7 that aren't close to zero, they agree on every sign, and their range is a median 15% of the largest size. With r²SCAN in VASP at 600 eV, on the same lattice, elastic constants and k-points, the migration volume is 0.8 Å³ against 0.8, which differs by 0% of the host's volume per atom. Its dipole's components change by up to 0.1 eV and its principal values by 0.1, of at most 2.0.", "series_in_r²SCAN": {"hydrostatic_pressure": {"volume_change_%": [-1.5, 0.0, 1.5], "pressure_GPa": [3.93, 0.0, -3.69], "lowest_form": {"mean_distance_from_Al_to_its_6_nearest_N_Å": [2.258, 2.27, 2.281]}, "saddle": {"mean_distance_from_Al_to_its_3_nearest_N_Å": [2.079, 2.085, 2.092]}, "barrier_eV": [0.258, 0.24, 0.222]}, "biaxial_strain_on_(0 0 1)": {"strain_%": [-2.0, -1.0, 0.0, 1.0, 2.0], "stress_GPa": [-12.22, -6.0, 0.0, 5.76, 11.26], "volume_change_per_unit_strain": 1.6, "lowest_form": {"mean_distance_from_Al_to_its_6_nearest_N_Å": [2.225, 2.247, 2.27, 2.292, 2.314]}, "saddle": {"mean_distance_from_Al_to_its_3_nearest_N_Å": [2.055, 2.07, 2.085, 2.1, 2.116]}, "barrier_eV": [0.334, 0.285, 0.24, 0.198, 0.158]}, "uniaxial_stress_along_[1 0 0]": {"strain_%": [-1.0, 0.0, 1.0], "stress_GPa": [-3.38, 0.0, 3.43], "volume_change_per_unit_strain": 0.46, "lowest_form": {"mean_distance_from_Al_to_its_6_nearest_N_Å": [2.264, 2.27, 2.277]}, "saddle": {"mean_distance_from_Al_to_its_3_nearest_N_Å": [2.085, 2.085, 2.094]}, "barrier_eV": [0.242, 0.24, 0.217]}}, "run_times": ["r²SCAN relaxation and search for lower states of the perfect supercell, in our DFT code (168 atoms): 95 s on 8 vCPUs (AMD EPYC).", "r²SCAN relaxation and search for lower states, in our DFT code (169 atoms): 145 s on 8 vCPUs (AMD EPYC).", "r²SCAN relaxations and searches for lower states under strain of the perfect supercell, in our DFT code, 3 runs (168 atoms): 158 to 314 s each on 8 vCPUs (AMD EPYC).", "r²SCAN relaxations and searches for lower states under strain, in our DFT code (169 atoms): 691 s on 8 vCPUs (AMD EPYC).", "r²SCAN saddle search and search for lower states, in our DFT code (169 atoms): 1,012 s on 8 vCPUs (Intel Xeon).", "r²SCAN saddle searches and searches for lower states under strain, in our DFT code (169 atoms): 797 s on 8 vCPUs (AMD EPYC).", "HSE06 relaxation and search for lower states of the perfect supercell, in our DFT code (168 atoms): 25 s on one H200.", "HSE06 relaxation and search for lower states, in our DFT code (169 atoms): 28 s on one H200.", "HSE06 saddle search and search for lower states, in our DFT code (169 atoms): 21 s on one H200.", "PBEsol relaxation and search for lower states of the perfect supercell, in our DFT code (168 atoms): 61 s on 8 vCPUs (AMD EPYC).", "PBEsol relaxation and search for lower states, in our DFT code (169 atoms): 138 s on 8 vCPUs (Intel Xeon).", "PBEsol saddle search and search for lower states, in our DFT code (169 atoms): 136 s on 8 vCPUs (Intel Xeon)."]}